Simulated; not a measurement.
{"material": "amorphous TiO₂", "defect": "La in place of Ti", "method": "These results are calculated by density functional theory, in the hybrid HSE06 unless a key names another functional. The film is modelled by 6 periodic cells, with no surface, which were chosen from 8 for a low energy and a wide gap. First the learned potential PET-MAD-S 1.6 quenched them from the melt at about 50 K/ps, with springs to keep hot anions from pairing. r²SCAN then aged each by keeping whichever of over 100 local disturbances lowered it, and r²SCAN+rVV10 relaxed it to zero stress. Plain r²SCAN then relaxed its atoms once more. Each site is a random Ti atom of a cell. The film only relaxes about the defect, and isn't melted or annealed with it, so an impurity that was there during growth may be bonded otherwise. Our plane-wave PAW DFT code relaxed each charge at fixed volume and spin, first in r²SCAN (500 eV) from distorted starts and from the neighbouring charges' structures, and then in HSE06 (450 eV) from the best of those, at Γ. Spin–orbit coupling and zero-point motion are left out. Charged cells have Kumagai and Oba's correction, and vertical levels that of Gake et al., both in our own code, with the film's dielectric constants from perturbation theory in r²SCAN, at Γ in one to three of its cells.", "known_error": "In our tests, mostly on vacancies, H and main-group guests in oxides and nitrides, a site's thermodynamic level in HSE06 moved by 0.05 eV in VASP at the same structures (root mean square), by 0.2 in a cell four times as large, and by 0.2 with 60% more starts, which moved a mean of six sites by 0.1. Most hardly moved, and a few by 1 eV or more. Those starts moved HSE06's vertical levels by 0.4 eV, and formation energies in both HSE06 and r²SCAN by 0.2, apart from two sites in Si₃N₄. Where we compared them, HSE06's gaps of such cells lay from about 1.5 eV under measured ones (SiO₂ and AlN) to about 1 over (Nb₂O₅), so whether a level near an edge is in a real film's gap isn't settled.", "check_against_measurements": "In HSE06, eleven vertical levels in amorphous oxides were 0.9 eV from measured absorption, photoemission and detrapping energies (root mean square), which misses our bar of 0.6, though an absorption also has the attraction that these leave out. The error in a change was 1.2 eV, against 2.1 for predicting none. HSE06's thermodynamic levels in two silicate glasses failed against redox potentials in melts: under 80% of pairs were in order, and changes were worse than predicting none. A melt compensates each charge and these cells don't, and the errors follow the defect's charge, by about 1 eV for each unit.", "definitions": "A level is the Fermi level at which two relaxed charges are equal in energy, whatever barrier lies between them. A vertical level keeps the atoms of its first charge, and has no attraction between electron and hole. Each method's edges are its own highest filled and lowest empty levels of the same cell with nothing added. They can be tail states, and they and the film's own traps can lie on the miscoordinated atoms that a fast quench leaves. U is the level at which a charge gains an electron less that at which it loses one. It is given only at sites where every carrier is on or beside the defect, and the spin on the La changes in both steps with no bond between anions made or broken, so its mean needn't be the difference of the mean levels. A carrier counts as spread if under about half of it lies in a sphere of 15 atoms' volume. So small a cell can't hold a shallow, hydrogen-like state. A state with no unpaired electron is spin-restricted. Each method has its own state of each charge, which is the lowest that it found, except that one with a spread carrier has to be 0.7 eV lower to count, and one with a carrier trapped elsewhere 0.5 eV. Charges that weren't tried can be lower, as the film itself can trap further carriers. A bond is any contact within 0.45 Å of the covalent radii's sum that no third atom bridges at over 80°. Formation energies have the Fermi level at the method's own valence edge, and exchange atoms with double hcp La and ω-Ti. They leave out what the glass itself gained, where undoing the defect shows a gain. If the La held all the change, its formal valence would be the charge plus 4. An atom's spin or share is that in its Voronoi cell.", "charges_tried": ["0", "−1"], "site": "6 of 6", "place_angstrom": [3.24, 10.59, 3.04], "bonds_of_the_Ti_that_was_there_in_r2scan": "O at 1.79, O at 1.86, O at 1.92, O at 1.94, O at 2.05 Å", "the_host_cells_atoms_by_number_of_bonds_in_r2scan": {"O": {"2": 15, "3": 45, "4": 12}, "Ti": {"5": 8, "6": 23, "7": 5}}, "structure_before_relaxing_made_from_the_r2scan_host": {"lattice_angstrom": [[10.582, -0.169, -0.152], [-0.168, 10.951, 0.12], [-0.153, 0.122, 10.548]], "positions_angstrom": {"O1": [-0.01, 3.15, 8.22], "O2": [9.37, 5.27, 8.88], "O3": [4.66, -0.02, 1.69], "O4": [3.52, 3.83, 6.7], "O5": [1.16, 2.45, 2.52], "O6": [7.96, 3.39, 7.78], "O7": [9.93, 7.89, 6.51], "O8": [0.43, 7.26, 8.75], "O9": [1.83, 9.92, 9.15], "O10": [1.32, 9.81, 6.56], "O11": [4.61, 10.17, 10.16], "O12": [5.74, 5.97, 4.16], "O13": [5.62, 3.78, 8.56], "O14": [8.03, 3.57, 0.27], "O15": [0.67, 0.61, 4.63], "O16": [9.16, 1.46, 3.09], "O17": [7.42, 1.65, 5.21], "O18": [1.47, 5.74, 0.22], "O19": [4.72, 2.76, 0.78], "O20": [10.18, -0.33, 0.87], "O21": [1.76, 2.77, 5.14], "O22": [5.36, 8.09, 8.54], "O23": [0.26, 4.29, 3.61], "O24": [9.64, 9.71, 8.53], "O25": [5.68, 10.99, 4.35], "O26": [4.63, 3.5, 3.89], "O27": [6.1, 4.71, 1.46], "O28": [6.47, 1.17, 0.17], "O29": [2.71, 4.11, 1.88], "O30": [10.23, 8.82, 3.35], "O31": [8.55, 1.42, 9.38], "O32": [7.33, 10.29, 2.22], "O33": [3.77, 10.02, 7.43], "O34": [6.11, 7.77, 0.71], "O35": [7.59, 6.44, 2.45], "O36": [2.42, 8.8, 2.45], "O37": [0.41, 1.0, 9.59], "O38": [1.6, 11.02, 2.26], "O39": [7.51, 7.66, 5.13], "O40": [1.88, 4.78, 8.23], "O41": [8.64, 7.13, 0.03], "O42": [3.81, 5.35, 9.89], "O43": [2.73, 7.62, 7.74], "O44": [9.64, 6.5, 4.27], "O45": [8.19, 5.31, 6.35], "O46": [0.36, 5.3, 6.32], "O47": [4.0, 1.53, 8.75], "O48": [7.36, 9.68, 10.12], "O49": [9.75, 5.23, 1.09], "O50": [1.84, 1.57, 7.21], "O51": [6.51, 9.68, 6.74], "O52": [2.88, 5.04, 4.55], "O53": [3.11, 10.13, 4.9], "O54": [6.7, 5.86, 9.69], "O55": [5.56, 5.92, 6.8], "O56": [6.58, 1.99, 2.82], "O57": [8.51, 10.13, 4.84], "O58": [3.34, 1.38, 3.77], "O59": [4.65, 8.32, 5.73], "O60": [1.79, 7.45, 5.09], "O61": [7.66, 7.31, 7.89], "O62": [5.93, 3.48, 5.94], "O63": [0.57, 8.12, 0.8], "O64": [5.29, 8.68, 2.81], "O65": [2.96, 7.82, 10.3], "O66": [0.15, 3.09, 0.41], "O67": [2.66, 1.29, 0.13], "O68": [7.97, 4.11, 4.16], "O69": [9.87, 2.75, 5.64], "O70": [4.68, 1.25, 6.09], "O71": [1.31, 6.26, 2.64], "O72": [4.0, 6.35, 1.9], "Ti73": [6.78, 5.05, 8.0], "Ti74": [7.83, 5.43, 0.76], "Ti75": [2.17, 0.76, 5.47], "Ti76": [6.95, 7.91, 9.56], "Ti77": [10.16, 6.58, 10.28], "Ti78": [2.37, 7.3, 1.41], "Ti79": [5.65, 1.98, 4.56], "Ti80": [6.58, 2.72, 1.18], "Ti81": [0.74, 4.36, 1.75], "Ti82": [4.63, 4.91, 5.28], "Ti83": [11.09, 9.3, 1.92], "Ti84": [7.84, 5.87, 4.22], "Ti85": [0.95, 1.36, 0.87], "Ti86": [4.27, 4.63, 0.94], "Ti87": [-0.04, 2.32, 4.13], "Ti88": [3.79, 9.01, 8.99], "Ti89": [0.86, 6.01, 4.39], "Ti90": [5.02, 10.27, 5.98], "Ti91": [7.78, 0.33, 3.63], "Ti92": [4.69, 2.73, 7.41], "Ti93": [8.13, 3.26, 5.85], "Ti94": [9.2, 3.14, 9.23], "Ti95": [9.7, 6.07, 7.18], "Ti96": [6.29, 7.83, 6.63], "Ti97": [2.78, 3.29, 3.62], "Ti98": [9.21, 8.47, 4.88], "Ti99": [4.68, 1.02, -0.04], "Ti100": [2.35, 6.23, 9.11], "Ti101": [1.21, 3.59, 6.98], "Ti102": [0.48, 9.05, 8.02], "Ti103": [9.09, -0.21, 9.76], "Ti104": [2.06, 0.79, 8.9], "Ti105": [2.75, 8.54, 6.1], "Ti106": [5.65, 6.99, 2.47], "Ti107": [5.99, 9.63, 1.24], "La108": [3.24, 10.59, 3.04]}}, "gap_in_hse06_ev": 4.19, "gap_in_r2scan_ev": 2.93, "levels": [{"charges": "0/−1", "above_valence_edge_in_hse06_ev": 1.21, "below_conduction_edge_in_hse06_ev": 2.98, "above_valence_edge_in_r2scan_ev": 0.14, "notes_on_hse06": ["Here a carrier lies mainly on the film's atoms beyond the defect's first neighbours at charge 0, in a trap that the film has anyway or that the defect made."]}], "states_in_hse06": [{"charge": "0", "unpaired_electrons": 1, "carriers": "some trapped elsewhere in the film", "lowest_of_the_charges_tried_at_fermi_levels": "below 1.21 eV", "formation_energy_in_r2scan_ev": 1.83, "bonds_of_the_added_La": "O at 2.31, O at 2.31, O at 2.33, O at 2.37, O at 2.48, O at 2.48, O at 2.54 Å", "atoms_with_most_spin": [{"atom": "O13", "spin": 0.54, "from_the_added_atom_angstrom": 6.8, "bonds": "Ti at 1.87, Ti at 1.90 Å"}, {"atom": "O6", "spin": 0.44, "from_the_added_atom_angstrom": 7.5, "bonds": "Ti at 2.02, Ti at 2.03, Ti at 2.15 Å"}], "other_minima": [{"uncorrected_energy_over_this_in_hse06_ev": 0.12, "unpaired_electrons": 1}, {"uncorrected_energy_over_this_in_hse06_ev": 0.5, "unpaired_electrons": 1}, {"uncorrected_energy_over_this_in_hse06_ev": 0.54, "unpaired_electrons": 1, "carriers": "on or beside the defect"}], "unpaired_electrons_tried_in_either_method": [1], "starts": {"HSE06": 5, "r²SCAN": 13}, "largest_force_ev_per_angstrom": 0.02, "relaxed_positions_of_atoms_that_moved_over_0.15_angstrom": {"O1": [-0.15, 3.2, 8.26], "O2": [9.22, 5.3, 8.83], "O3": [5.47, -0.23, 1.15], "O4": [3.68, 3.92, 6.69], "O6": [7.8, 3.48, 7.8], "O7": [9.84, 7.75, 6.51], "O9": [1.57, 9.78, 9.04], "O10": [1.14, 9.66, 6.51], "O11": [3.55, 10.61, 10.04], "O13": [5.9, 3.87, 8.49], "O16": [9.16, 1.44, 3.24], "O19": [4.69, 2.73, 1.01], "O22": [5.24, 8.45, 8.97], "O24": [9.44, 9.7, 8.46], "O26": [4.67, 3.64, 3.81], "O28": [6.5, 1.63, -0.1], "O32": [7.68, 10.08, 2.61], "O34": [6.31, 7.62, 0.8], "O36": [2.27, 8.61, 2.44], "O37": [0.5, 0.88, 9.63], "O38": [1.58, 10.94, 2.06], "O39": [7.59, 7.73, 5.0], "O47": [4.07, 1.81, 8.73], "O48": [7.41, 9.72, 10.28], "O53": [3.11, 10.24, 5.13], "O57": [8.65, 10.18, 5.13], "O58": [3.52, 1.57, 3.98], "O61": [7.42, 7.36, 7.83], "O64": [5.43, 8.57, 2.84], "O67": [2.65, 1.55, 0.11], "O70": [4.84, 1.31, 6.22], "Ti73": [7.0, 5.33, 7.96], "Ti84": [8.03, 5.89, 4.24], "Ti88": [3.52, 9.03, 9.06], "Ti89": [1.01, 5.97, 4.42], "Ti90": [4.97, 10.34, 6.13], "Ti91": [7.86, 0.32, 3.9], "Ti92": [4.83, 2.83, 7.37], "Ti94": [9.17, 3.18, 9.43], "Ti95": [9.88, 5.99, 7.15], "Ti96": [6.3, 7.83, 6.35], "Ti99": [4.76, 1.18, -0.12], "Ti101": [1.11, 3.47, 7.07], "Ti102": [0.29, 9.02, 7.99], "Ti104": [2.22, 0.67, 8.99], "Ti107": [6.55, 9.47, 1.42], "La108": [3.72, 10.37, 2.91]}}, {"charge": "−1", "unpaired_electrons": 0, "lowest_of_the_charges_tried_at_fermi_levels": "above 1.21 eV", "formation_energy_in_r2scan_ev": 1.97, "correction_included_in_hse06_ev": -0.16, "bonds_of_the_added_La": "O at 2.31, O at 2.32, O at 2.34, O at 2.37, O at 2.48, O at 2.49, O at 2.54 Å", "other_minima": [{"uncorrected_energy_over_this_in_hse06_ev": 0.27, "unpaired_electrons": 0}], "unpaired_electrons_tried_in_either_method": [0], "starts": {"HSE06": 3, "r²SCAN": 9}, "largest_force_ev_per_angstrom": 0.029, "relaxed_positions_of_atoms_that_moved_over_0.15_angstrom": {"O3": [5.48, -0.22, 1.12], "O7": [9.8, 7.76, 6.51], "O9": [1.57, 9.78, 9.02], "O10": [1.13, 9.65, 6.49], "O11": [3.52, 10.61, 10.05], "O13": [5.67, 4.0, 8.47], "O19": [4.69, 2.72, 1.01], "O22": [5.24, 8.47, 8.99], "O24": [9.44, 9.7, 8.44], "O26": [4.68, 3.63, 3.81], "O28": [6.48, 1.64, -0.15], "O32": [7.67, 10.08, 2.59], "O34": [6.31, 7.61, 0.79], "O36": [2.28, 8.61, 2.45], "O37": [0.5, 0.85, 9.63], "O38": [1.59, 10.95, 2.04], "O39": [7.57, 7.74, 4.97], "O47": [4.05, 1.77, 8.71], "O48": [7.42, 9.71, 10.28], "O53": [3.1, 10.24, 5.11], "O57": [8.64, 10.19, 5.11], "O58": [3.51, 1.56, 3.98], "O61": [7.36, 7.34, 7.81], "O64": [5.43, 8.58, 2.82], "O67": [2.64, 1.58, 0.08], "O70": [4.87, 1.31, 6.21], "Ti73": [6.85, 5.24, 7.94], "Ti88": [3.52, 9.04, 9.06], "Ti90": [4.96, 10.36, 6.12], "Ti91": [7.86, 0.33, 3.88], "Ti92": [4.8, 2.87, 7.39], "Ti96": [6.28, 7.83, 6.32], "Ti99": [4.75, 1.19, -0.14], "Ti102": [0.28, 9.02, 7.97], "Ti104": [2.22, 0.67, 8.98], "Ti107": [6.55, 9.46, 1.4], "La108": [3.73, 10.39, 2.89]}}]}